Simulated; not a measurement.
{"formula": "Ba9Ca3La4Fe8O30", "space_group": "P1", "property": "band gap", "method": {"name": "HSE06, without phonons or spin–orbit coupling", "program": "dft", "known_error": "In our tests on 44 magnetic insulators of 3d metals, HSE06 missed the measured gap, mostly an edge of absorption, by 0.7 eV on average, and was usually too wide."}, "notes": ["The least direct gap is taken within one spin.", "Excitations within a partly filled d shell can absorb light far below this gap.", "Coordinates of k are in the reciprocal axes of the conventional cell.", "The remaining notes are on the crystal's structure and ground state.", "r²SCAN+U can choose the wrong magnetic order, or give one to a crystal that really has none."], "caution": "The crystal's structure or ground state is in some doubt; see the notes after the results.", "structure": {"cell": {"a": 6.98, "b": 11.68, "c": 11.692, "alpha": 119.92, "beta": 90.1, "gamma": 89.92}, "sites": [["Ba", "1a", 0, 0, 0], ["Ba", "1a", 0.001, 0.5261, 0.5285], ["Ba", "1a", 0.3073, 0.845, 0.6868], ["Ba", "1a", 0.4798, 0.8412, 0.1767], ["Ba", "1a", 0.4815, 0.3434, 0.6849], ["Ba", "1a", 0.4835, 0.3402, 0.1737], ["Ba", "1a", 0.7995, 0.5031, 0.0075], ["Ba", "1a", 0.817, 0.1766, 0.3469], ["Ba", "1a", 0.9962, 0.0063, 0.524], ["Ca", "1a", 0.1677, 0.6554, 0.8689], ["Ca", "1a", 0.3134, 0.1764, 0.3479], ["Ca", "1a", 0.6604, 0.1353, 0.8276], ["La", "1a", 0.1553, 0.2203, 0.8696], ["La", "1a", 0.1546, 0.6538, 0.3022], ["La", "1a", 0.6572, 0.6977, 0.8265], ["La", "1a", 0.655, 0.6983, 0.3921], ["Fe", "1a", 0.3451, 0.5109, 0.0103], ["Fe", "1a", 0.4817, 0.5277, 0.5247], ["Fe", "1a", 0.4856, 0.0011, 0.5274], ["Fe", "1a", 0.4865, 0.9999, 0.9927], ["Fe", "1a", 0.8463, 0.8478, 0.6853], ["Fe", "1a", 0.986, 0.3491, 0.172], ["Fe", "1a", 0.9885, 0.353, 0.6994], ["Fe", "1a", 0.9889, 0.8248, 0.1696], ["O", "1a", -0.0017, 0.0073, 0.7634], ["O", "1a", 0.108, 0.2674, 0.2534], ["O", "1a", 0.1071, 0.2693, 0.5347], ["O", "1a", 0.1105, 0.9882, 0.2537], ["O", "1a", 0.1573, 0.4252, 0.1003], ["O", "1a", 0.1586, 0.4301, 0.8467], ["O", "1a", 0.1588, 0.678, 0.0951], ["O", "1a", 0.3408, 0.1099, 0.6758], ["O", "1a", 0.3436, 0.1093, 0.9513], ["O", "1a", 0.3459, 0.5741, 0.6787], ["O", "1a", 0.3483, 0.5731, 0.4134], ["O", "1a", 0.3509, 0.845, 0.4152], ["O", "1a", 0.3504, 0.8451, 0.9477], ["O", "1a", 0.4854, 0.343, 0.9303], ["O", "1a", 0.487, 0.5938, 0.1811], ["O", "1a", 0.4952, 0.593, 0.9317], ["O", "1a", 0.5517, 0.0879, 0.1694], ["O", "1a", 0.5574, 0.0861, 0.4372], ["O", "1a", 0.5501, 0.3522, 0.4355], ["O", "1a", 0.6635, 0.6698, 0.5936], ["O", "1a", 0.665, 0.9302, 0.8497], ["O", "1a", 0.6657, 0.9298, 0.5978], ["O", "1a", 0.8366, 0.4974, 0.7303], ["O", "1a", 0.8352, 0.7969, 0.0277], ["O", "1a", 0.846, 0.2373, 0.0208], ["O", "1a", 0.8485, 0.5024, 0.2876], ["O", "1a", 0.8519, 0.239, 0.7394], ["O", "1a", 0.8538, 0.7873, 0.2868], ["O", "1a", 0.9876, 0.7592, 0.7656], ["O", "1a", 0.9898, 0.7599, 0.5153]], "relaxed_in": "r²SCAN+U (U = 2.5 eV on Fe)", "starting_structure": "a calculated one from the Materials Project"}, "values": {"band_gap_eV": 3.78, "gap_type": "between opposite spins", "valence_top_at": "Γ", "conduction_bottom_at": "zone-boundary point k = (0, 0, 0.5)", "least_direct_gap_eV": 3.94, "least_direct_gap_at": "zone-boundary point k = (0, 0, 0.5)", "sizes_of_the_largest_moments_within_atomic_spheres_μB": {"Fe": 3.9, "O": 0.21}}, "ground_state": {"method": "r²SCAN+U", "program": "dft", "energy_above_hull_meV_per_atom": 0, "band_gap_eV": 2.74, "magnetic_order": "ferrimagnetic", "kind_of_order_is_decided_in_this_method": false}, "notes_on_the_results": {"notes": ["The valence top is in the majority spin, and the conduction bottom in the other.", "The remaining notes are on the crystal's structure and ground state.", "The magnetic order is undecided, since the lowest states are too close to rank with confidence.", "The gap depends on the order: in r²SCAN+U and on the same k-points, another state, with opposed spins and no net moment, has a gap that is 0.05 eV wider."]}, "run_times": {"this_property": ["HSE06 single point with band energies (54 atoms, 8 k-points, bands at 5 k-points, spin-polarised): 5.4 min on 32 vCPUs (Intel Xeon)."]}}